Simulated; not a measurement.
{"material": "amorphous SiO₂/largely crystalline HfO₂ with an oxide layer of 75% B and 25% Ce", "family": "dipole layers between amorphous silica and largely crystalline hafnia", "design": {"dopant": "B", "codopant": "Ce", "share": 25}, "added_cations_1e14_per_cm2": {"B": 5.44, "Ce": 1.81}, "method": "Learned potentials made this structure. NEP89 quenched the two films, and PET-MAD relaxed them, and then, with every mass set to 25 u, melted the middle of the stack at 5000 K, held it at 3200 K for 4.5 ps, cooled it to 1400 K in 9 ps and then to 100 K, and relaxed it. r²SCAN at 500 eV (PAW, Γ point, dipole correction) then relaxed it for up to 12 steps, towards 0.12 eV/Å. Atoms tagged 0 stayed where the potentials put them, and those tagged 2 moved as one body. The undoped stacks' and crystalline oxides' values were calculated beforehand in the DFT code, with the same PAW files. A threshold shift is the vacuum step of a blank, which is the same stack with a layer of HfO₂, less this stack's.", "check_against_measurements": "This method missed its check: for six elements, differences between mean shifts were 0.32 V off, where 0.25 was allowed and predicting no change gives 0.44. That supports a large change's direction, and not its size. The other quantities are unchecked. No measured shift was compared for B. No measured shift was compared for Ce.", "limits": "There is no silicon channel, gate metal or fixed charge, and the layer was put at the interface by hand. The potentials have no explicit long-range electrostatics. PET-MAD's energies favour large dipoles more than r²SCAN's do, so it probably exaggerates differences between layers. The slab's free faces can set its gap. The melt's height is fixed by an assumed volume for each oxide, which the added thickness mostly repeats.", "note": "This is one small glass. Its step scatters from glass to glass by 0.6 to 1.2 V, depending on the layer, so only the mean of many is a prediction. A state's shares are as the DFT code divides it among the atoms, and another division would give other shares.", "zero_of_the_shifts": "The blank only adds HfO₂ to HfO₂, which should shift nothing, yet its vacuum step lies 0.26 ± 0.05 V from that of the stack with no layer, for an unknown cause. So the zero of these shifts is unsure by about that much, and those from the blank were mostly more negative than the measured ones.", "threshold_shift_of_all_cells_V": {"mean": -0.508, "standard_error": 0.073, "cells": 122, "mean_from_the_stack_with_no_layer": -0.241}, "r2SCAN": {"vacuum_step_hafnia_less_silica_eV": -0.596, "slab_gap_eV": 1.85, "highest_filled_state_shares": {"O": 0.93, "Si": 0.0, "Hf": 0.05, "Ce": 0.01, "B": 0.0}, "lowest_empty_state_shares": {"O": 0.03, "Si": 0.0, "Hf": 0.0, "Ce": 0.97, "B": 0.0}, "threshold_shift_V": -0.178, "largest_force_left_eV_per_angstrom": 0.279, "dopants": {"B": {"effective_coordination_number": 2.92, "oxygen_bond_angstrom": 1.374, "share_of_its_oxygens_on_Si": 0.19, "share_of_its_oxygens_on_Hf": 0.56}, "Ce": {"effective_coordination_number": 3.37, "oxygen_bond_angstrom": 2.085, "share_of_its_oxygens_on_Si": 0.12, "share_of_its_oxygens_on_Hf": 0.38}}, "Si_O_Si_bridges": 44, "oxygens_on_one_Si": 8, "O_O_bonds": 0}, "structure_from_the_learned_potentials": {"cell_angstrom": [10.5, 10.5, 29.0], "elements": "O O O O O O Si O O O O Si O Si O O O O O O Si Si O O O Si O O Si Si O O Si O O O Si Si O O O Si O Si O Si O O O O O Si Si Si O O Si Si O Si O Si O Si O O O Si O O O Si O O O Hf O O O Hf Hf Hf O O O Hf Hf O O O O O O O O O O O Hf O O Hf O Hf O Hf O O Hf Hf O O Hf O O Hf Hf Hf O O O O O Hf Hf Hf O O O O O O Hf O O O Hf Hf O O Hf Hf O O O Ce B B O O O O O O O B O O O O Ce B O B B", "tags": "100011010110110101000100011010111101001101001011100110001101101100100010121122221211212212122221111112212112212121122112222121111212211211122212111111111111111111111", "positions_angstrom": [[1.96, 7.402, 12.514], [0.661, 9.747, 8.227], [6.392, 0.08, 5.963], [7.056, 6.276, 7.852], [0.062, 8.911, 12.607], [6.724, 4.298, 9.788], [3.548, 4.322, 8.474], [2.405, 9.502, 14.068], [1.014, 5.761, 5.604], [2.104, 8.738, 10.365], [0.946, 2.788, 10.722], [2.032, 4.522, 5.903], [4.63, 6.243, 11.846], [6.411, 9.572, 9.973], [0.21, 8.219, 6.109], [8.667, 2.032, 9.475], [8.786, 9.761, 6.952], [3.662, 5.315, 9.713], [6.623, 9.384, 8.377], [3.448, 2.837, 9.122], [7.683, 5.137, 8.783], [5.56, 7.53, 12.023], [4.848, 4.446, 7.505], [6.923, 8.059, 6.027], [3.56, 4.6, 5.252], [10.23, 6.306, 9.592], [4.95, 3.694, 11.527], [0.083, 6.417, 8.016], [1.674, 10.026, 9.48], [8.781, 2.547, 7.977], [7.792, 10.264, 10.569], [2.584, 4.545, 12.01], [3.106, 8.16, 13.437], [3.582, 7.154, 14.572], [0.452, 0.403, 5.849], [0.26, 4.072, 12.85], [10.4, 6.648, 6.406], [6.131, 1.59, 6.53], [0.71, 5.279, 10.346], [9.126, 6.27, 13.248], [1.228, 3.154, 5.454], [1.088, 4.21, 11.47], [7.602, 1.926, 7.089], [0.953, 1.858, 6.416], [10.382, 7.656, 10.429], [5.069, 4.354, 5.898], [8.704, 5.856, 9.799], [6.226, 8.094, 10.667], [6.992, 2.179, 11.469], [2.431, 1.623, 7.025], [10.278, 2.245, 7.47], [0.49, 1.528, 11.644], [8.224, 1.288, 10.816], [3.51, 1.493, 8.217], [5.62, 2.829, 5.578], [5.017, 1.381, 7.683], [7.6, 5.839, 13.496], [6.549, 3.758, 11.312], [8.871, 6.285, 5.919], [3.942, 4.935, 11.264], [0.9, 0.322, 10.661], [7.275, 6.494, 6.261], [6.682, 7.13, 13.089], [0.971, 8.278, 11.453], [2.263, 4.556, 7.515], [8.531, 4.134, 7.845], [5.26, 0.018, 10.553], [10.399, 9.663, 6.782], [6.222, 5.468, 5.506], [3.064, 0.186, 9.026], [4.01, 1.456, 13.485], [7.186, 9.444, 6.842], [0.246, 8.966, 19.172], [4.054, 10.246, 23.736], [6.299, 8.058, 15.843], [9.225, 7.529, 19.446], [9.29, 2.6, 21.735], [7.55, 7.806, 23.691], [7.556, 10.249, 23.739], [5.801, 3.847, 23.319], [6.143, 3.067, 19.502], [7.553, 1.189, 22.214], [4.206, 3.875, 19.766], [4.461, 8.643, 12.604], [4.052, 2.553, 23.686], [0.654, 0.256, 18.298], [4.056, 6.433, 22.213], [9.303, 0.069, 21.925], [7.898, 3.956, 19.654], [4.051, 4.996, 23.744], [0.627, 1.314, 20.055], [2.296, 2.593, 21.733], [0.556, 4.993, 23.748], [9.298, 7.847, 21.733], [5.805, 0.07, 21.921], [7.563, 1.395, 20.119], [7.79, 9.892, 16.381], [2.56, 9.918, 19.019], [2.315, 3.0, 19.497], [7.48, 6.755, 20.168], [2.479, 4.52, 18.011], [5.806, 9.098, 23.311], [5.799, 2.597, 21.73], [4.181, 5.484, 18.471], [7.551, 4.998, 23.748], [9.465, 2.827, 19.722], [3.764, 9.639, 16.003], [0.546, 2.551, 23.689], [9.3, 3.848, 23.323], [6.001, 8.149, 19.723], [5.805, 5.318, 21.929], [4.009, 6.856, 20.085], [7.553, 6.436, 22.218], [6.194, 1.785, 17.977], [1.033, 6.363, 15.211], [2.307, 9.095, 23.311], [0.557, 6.43, 22.216], [7.596, 0.499, 18.298], [4.9, 9.751, 19.245], [2.312, 7.842, 21.726], [7.546, 2.555, 23.691], [4.06, 7.804, 23.684], [9.305, 5.321, 21.936], [2.066, 7.909, 19.561], [4.053, 1.184, 22.211], [10.388, 7.475, 14.048], [0.533, 6.663, 20.047], [10.167, 9.891, 16.762], [0.573, 3.896, 19.707], [0.562, 7.801, 23.683], [2.846, 7.311, 17.82], [2.305, 5.315, 21.926], [9.304, 9.1, 23.316], [5.573, 7.209, 18.025], [6.065, 4.666, 18.08], [0.554, 10.242, 23.742], [6.965, 6.072, 16.891], [4.27, 7.76, 16.371], [4.393, 5.672, 16.401], [2.301, 0.067, 21.922], [0.552, 1.183, 22.216], [2.302, 3.847, 23.319], [9.152, 8.451, 15.171], [5.806, 7.846, 21.726], [3.809, 1.254, 19.962], [2.328, 4.787, 15.725], [2.49, 1.828, 16.437], [0.686, 3.044, 13.73], [0.826, 3.338, 15.021], [9.362, 1.449, 18.154], [3.258, 2.813, 15.99], [8.622, 6.692, 17.731], [2.05, 0.719, 15.72], [1.021, 1.811, 13.155], [9.398, 1.384, 11.88], [9.117, 9.411, 16.108], [6.449, 10.009, 14.398], [7.338, 5.446, 15.044], [7.26, 4.625, 12.449], [1.985, 1.818, 17.774], [5.369, 0.551, 12.727], [2.771, 10.165, 15.245], [7.721, 9.14, 19.193], [6.8, 9.285, 15.445], [3.774, 0.013, 19.38]]}, "structure_after_r2SCAN": {"cell_angstrom": [10.5, 10.5, 29.0], "elements": "O O O O O O Si O O O O Si O Si O O O O O O Si Si O O O Si O O Si Si O O Si O O O Si Si O O O Si O Si O Si O O O O O Si Si Si O O Si Si O Si O Si O Si O O O Si O O O Si O O O Hf O O O Hf Hf Hf O O O Hf Hf O O O O O O O O O O O Hf O O Hf O Hf O Hf O O Hf Hf O O Hf O O Hf Hf Hf O O O O O Hf Hf Hf O O O O O O Hf O O O Hf Hf O O Hf Hf O O O Ce B B O O O O O O O B O O O O Ce B O B B", "tags": "100011010110110101000100011010111101001101001011100110001101101100100010121122221211212212122221111112212112212121122112222121111212211211122212111111111111111111111", "positions_angstrom": [[1.87, 7.421, 12.494], [0.661, 9.747, 8.227], [6.392, 0.08, 5.963], [7.056, 6.276, 7.852], [0.059, 9.056, 12.531], [6.689, 4.33, 9.777], [3.548, 4.322, 8.474], [2.16, 9.33, 14.232], [1.014, 5.761, 5.604], [2.071, 8.789, 10.369], [0.835, 2.903, 10.75], [2.032, 4.522, 5.903], [4.551, 6.322, 11.825], [6.386, 9.626, 9.964], [0.21, 8.219, 6.109], [8.664, 2.04, 9.478], [8.786, 9.761, 6.952], [3.664, 5.31, 9.715], [6.623, 9.384, 8.377], [3.448, 2.837, 9.122], [7.683, 5.137, 8.783], [5.482, 7.606, 12.021], [4.848, 4.446, 7.505], [6.923, 8.059, 6.027], [3.56, 4.6, 5.252], [10.219, 6.348, 9.592], [4.979, 3.77, 11.604], [0.083, 6.417, 8.016], [1.655, 10.076, 9.482], [8.781, 2.547, 7.977], [7.767, 10.291, 10.567], [2.584, 4.545, 12.019], [3.023, 8.156, 13.44], [3.604, 7.118, 14.497], [0.452, 0.403, 5.849], [0.242, 4.196, 12.904], [10.4, 6.648, 6.406], [6.131, 1.59, 6.53], [0.742, 5.406, 10.4], [9.182, 6.517, 13.146], [1.228, 3.154, 5.454], [1.054, 4.304, 11.513], [7.602, 1.926, 7.089], [0.953, 1.858, 6.416], [10.319, 7.738, 10.365], [5.069, 4.354, 5.898], [8.713, 5.84, 9.799], [6.13, 8.169, 10.659], [6.99, 2.243, 11.458], [2.431, 1.623, 7.025], [10.278, 2.245, 7.47], [0.446, 1.6, 11.651], [8.194, 1.311, 10.824], [3.51, 1.493, 8.217], [5.62, 2.829, 5.578], [5.017, 1.381, 7.683], [7.691, 5.972, 13.398], [6.575, 3.822, 11.318], [8.871, 6.285, 5.919], [3.933, 4.972, 11.277], [0.922, 0.451, 10.625], [7.275, 6.494, 6.261], [6.644, 7.169, 13.02], [0.91, 8.323, 11.408], [2.263, 4.556, 7.515], [8.531, 4.134, 7.845], [5.259, 0.113, 10.513], [10.399, 9.663, 6.782], [6.222, 5.468, 5.506], [3.064, 0.186, 9.026], [3.557, 0.996, 13.383], [7.186, 9.444, 6.842], [0.586, 9.214, 18.99], [4.388, 10.473, 23.584], [6.459, 8.161, 15.579], [9.529, 7.8, 19.267], [9.624, 2.826, 21.582], [7.884, 8.033, 23.538], [7.89, 10.476, 23.586], [6.135, 4.074, 23.166], [6.47, 3.244, 19.344], [7.887, 1.416, 22.061], [4.523, 4.072, 19.629], [4.355, 8.703, 12.605], [4.386, 2.78, 23.533], [0.912, 0.53, 18.136], [4.39, 6.66, 22.06], [9.637, 0.296, 21.772], [8.174, 4.201, 19.581], [4.384, 5.223, 23.592], [0.939, 1.547, 19.898], [2.63, 2.82, 21.581], [0.89, 5.22, 23.596], [9.632, 8.074, 21.581], [6.139, 0.297, 21.769], [7.939, 1.605, 19.947], [7.714, 10.092, 16.154], [2.833, 10.189, 18.837], [2.63, 3.208, 19.388], [7.812, 7.004, 20.015], [2.78, 4.704, 17.86], [6.14, 9.325, 23.158], [6.133, 2.824, 21.578], [4.486, 5.675, 18.342], [7.885, 5.225, 23.596], [9.79, 3.146, 19.595], [4.035, 9.746, 15.604], [0.88, 2.778, 23.537], [9.634, 4.075, 23.171], [6.311, 8.365, 19.561], [6.139, 5.544, 21.776], [4.333, 7.052, 19.937], [7.887, 6.663, 22.066], [6.607, 1.989, 17.803], [1.088, 6.442, 15.158], [2.641, 9.322, 23.159], [0.891, 6.657, 22.064], [8.062, 0.745, 18.098], [5.128, 9.912, 19.188], [2.646, 8.069, 21.574], [7.88, 2.782, 23.539], [4.394, 8.031, 23.532], [9.638, 5.548, 21.784], [2.384, 8.166, 19.424], [4.387, 1.411, 22.059], [10.486, 7.646, 14.027], [0.852, 6.934, 19.885], [9.858, 10.217, 16.973], [0.931, 4.164, 19.649], [0.896, 8.028, 23.531], [3.121, 7.522, 17.682], [2.639, 5.542, 21.774], [9.638, 9.327, 23.164], [5.848, 7.428, 17.853], [6.37, 4.87, 17.96], [0.888, 10.469, 23.59], [7.232, 6.267, 16.77], [4.48, 7.866, 16.186], [4.659, 5.819, 16.278], [2.635, 0.294, 21.77], [0.886, 1.41, 22.063], [2.636, 4.074, 23.166], [9.35, 8.705, 15.17], [6.14, 8.073, 21.574], [4.128, 1.482, 19.806], [2.478, 4.907, 15.65], [2.683, 1.916, 16.328], [0.686, 3.153, 13.765], [0.92, 3.441, 15.042], [9.741, 1.894, 17.99], [3.423, 2.814, 15.71], [8.894, 6.936, 17.57], [2.148, 0.666, 15.875], [0.951, 1.916, 13.167], [9.367, 1.388, 11.888], [9.048, 9.644, 16.07], [6.549, 10.064, 14.065], [7.538, 5.561, 14.947], [7.359, 4.712, 12.389], [2.253, 2.08, 17.661], [5.185, 0.65, 12.675], [2.827, 10.179, 15.153], [8.015, 9.384, 19.03], [6.862, 9.422, 15.18], [4.046, 0.233, 19.245]]}, "run_times": ["melt and quench of 2 cells with the learned potential PET-MAD, 64 runs (165 atoms): 2,127 to 4,550 s each on 4 vCPUs (AMD EPYC, Intel Xeon).", "r²SCAN relaxation, 126 runs (165 atoms): 375 to 9,217 s each on 16 vCPUs (AMD EPYC, Intel Xeon).", "HSE06 single point, 3 runs (165 atoms): 893 to 955 s each on 16 vCPUs (Intel Xeon).", "r²SCAN relaxation, with no result as it passed its time limit: 21,604 s on 16 vCPUs (Intel Xeon)."]}